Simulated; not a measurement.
{"material": "amorphous C₅₁Si₄₉ at 2.547 g/cm³", "family": "covalent amorphous films", "design": {"base": "Si", "second": "C", "second_percent": 51, "third": null, "third_percent": 0, "fourth": null, "fourth_percent": 0, "packing": 98}, "nominal_atomic_percent": {"C": 51.0, "Si": 49.0}, "method": "One cell of this glass, which learned potentials quenched from the melt and DFT then relaxed. One cell's values scatter about the glass's. Springs hindered gas molecules from forming while it was hot, and where there is Si they also hinder any O from bonding to C or H. The density is an input. So fast a quench leaves far more dangling bonds than a real film has, and the composition may really crystallise or unmix. VASP then calculated the cells in r²SCAN+rVV10 at one k-point, without spin. A cell counts as relaxed if no force is over 0.15 eV/Å. A learned potential proposes how the ions follow a strain or a field, and directions in which it slides are pinned. That can leave one cell's modulus a fifth too high. The moduli are Voigt's averages, an upper bound. Neighbours are counted within 0.4 Å of the sum of their covalent radii but not across four-membered rings, and their means are over the atoms other than hydrogen. The mean bond length averages each kind of bond's median, and leaves out bonds to hydrogen. The formation energy is from the elements' crystals and molecules, whose runs had their own cutoff and k-meshes, with no correction. The electrons' responses are plain r²SCAN's. The spectrum is of independent electrons on a finer mesh, with the empty bands raised by HSE06's shift. The index is at 633 nm, from ε∞ in a finite field, with that spectrum's dispersion. A defect's absorption can pull a cell's index below √ε∞.", "check_against_measurements": {"summary": "Against measurements on deposited films, at their measured densities, this method's mean error, and its root-mean-square error in a change, were: Young's modulus 15% high and 31% (9 cases, and 4 with no value); index 31% high and 76% (10 cases, and 7 with no value); dielectric constant κ 4% low and 23% (13 cases, and 1 with no value). Over amorphous materials of all sorts, they were 1% high and 2% for 50 bond lengths, and 1% high and 13% for 53 coordination numbers. The index did no better than predicting no change. No formation energy or thermal conductivity was compared.", "properties": {"Young's modulus": {"bar": "missed, with an error in a change of 31%, against a bar of 22% and 143% for predicting no change", "least_change_taken_as_resolved": "37%"}, "dielectric constant κ": {"bar": "missed, with an error in a change of 23%, against a bar of 15% and 40% for predicting no change", "least_change_taken_as_resolved": "27%"}, "mean bond length": {"bar": "missed, with an error in a change of 2.7% among films, against a bar of 2% and 22% for predicting no change", "least_change_taken_as_resolved": "4%"}, "mean coordination number": {"bar": "missed, with an error in a change of 13% (15% among films), against a bar of 10% and 69% for predicting no change", "least_change_taken_as_resolved": "17%"}}, "failed": {"refractive index": "an error in a change of 76%, against a bar of 3.5% and 18% for predicting no change"}}, "atoms_in_the_cell": {"C": 51, "Si": 49}, "density_g_per_cm3": 2.547, "youngs_modulus_gpa": 224.928, "mean_coordination": 3.82, "mean_bond_length_angstrom": 1.932, "formation_energy_ev_per_atom": 0.265, "pressure_gpa": -13.965, "bulk_modulus_gpa": 97.019, "shear_modulus_gpa": 100.991, "hse06_gap_between_levels_at_gamma_ev": 0.327, "failures": ["It gave no response to a field. Its gap in r²SCAN is under 0.25 eV, which is too narrow for a finite field."], "structure_from_the_learned_potential": {"cubic_cell_side_angstrom": 10.904, "positions_angstrom": {"C": [[10.458, 4.592, 1.909], [7.176, 0.987, 0.71], [2.446, 8.874, 8.665], [2.849, 1.363, 4.692], [2.501, 9.994, 7.522], [1.648, 10.463, 2.209], [4.994, 4.611, 7.992], [0.605, 3.466, 4.73], [7.72, 10.698, 4.771], [3.605, 8.518, 0.746], [3.893, 3.834, 3.433], [6.007, 2.594, 5.424], [9.248, 6.98, 3.945], [1.435, 2.514, 1.966], [3.786, 0.982, 1.43], [6.684, 3.5, 2.483], [3.294, 6.292, 4.197], [1.47, 0.603, 9.932], [0.587, 3.549, 10.059], [8.285, 4.018, 7.357], [1.007, 7.657, 2.727], [6.281, 8.159, 5.156], [0.396, 5.316, 7.206], [4.567, 10.841, 9.58], [5.258, 5.893, 1.423], [9.815, 5.984, 9.739], [7.335, 9.863, 7.869], [6.708, 8.716, 1.868], [2.292, 5.566, 1.169], [0.523, 2.279, 7.26], [9.17, 6.887, 1.278], [9.133, 6.8, 5.281], [9.088, 1.809, 3.454], [0.31, 10.858, 5.044], [4.217, 9.479, 3.487], [3.655, 2.21, 7.697], [6.149, 5.4, 5.279], [7.245, 6.741, 7.907], [6.633, 1.873, 8.591], [3.206, 9.294, 4.546], [0.537, 8.486, 0.129], [9.377, 9.671, 2.344], [1.181, 7.884, 6.044], [1.813, 5.5, 7.868], [5.481, 7.818, 9.743], [5.161, 10.745, 6.499], [10.583, 9.644, 8.145], [8.484, 9.099, 10.215], [7.728, 4.204, 10.581], [4.184, 7.448, 6.945], [9.257, 1.395, 9.076]], "Si": [[7.908, 9.986, 0.94], [10.746, 3.074, 3.049], [5.985, 9.109, 3.571], [3.465, 10.011, 1.888], [7.152, 8.363, 8.981], [2.963, 0.639, 8.636], [7.657, 2.042, 2.244], [8.241, 5.27, 8.782], [8.38, 7.958, 2.508], [3.118, 2.21, 2.927], [6.437, 4.572, 1.079], [9.247, 5.149, 0.511], [7.797, 2.105, 10.104], [6.416, 4.119, 6.609], [0.396, 5.053, 9.103], [10.716, 3.74, 6.464], [10.458, 6.391, 2.594], [10.701, 6.733, 6.28], [3.991, 9.02, 9.848], [9.015, 10.301, 8.743], [1.948, 10.689, 4.097], [9.762, 7.705, 10.632], [0.293, 9.222, 1.886], [0.699, 9.739, 6.64], [1.067, 1.746, 5.567], [5.353, 6.553, 8.256], [5.338, 7.613, 0.776], [2.732, 4.478, 4.821], [3.211, 4.125, 7.307], [5.061, 2.856, 8.852], [4.826, 6.769, 5.298], [5.059, 1.197, 0.087], [5.742, 3.872, 4.034], [0.26, 1.952, 9.128], [1.979, 7.411, 1.007], [0.923, 9.585, 9.531], [1.885, 0.986, 0.937], [8.282, 2.169, 7.583], [1.151, 4.073, 0.873], [9.397, 10.847, 3.911], [7.712, 1.596, 5.209], [4.412, 1.485, 5.949], [3.707, 5.437, 2.402], [3.864, 9.395, 6.372], [2.391, 7.299, 7.496], [2.085, 7.714, 4.311], [7.362, 6.775, 5.909], [6.75, 9.816, 6.042], [5.916, 0.148, 8.244]]}}, "structure_relaxed_by_dft": {"cubic_cell_side_angstrom": 10.904, "positions_angstrom": {"C": [[10.454, 4.588, 1.923], [7.18, 0.979, 0.723], [2.462, 8.859, 8.673], [2.82, 1.351, 4.719], [2.513, 9.994, 7.509], [1.634, 10.45, 2.207], [4.995, 4.606, 7.993], [0.602, 3.472, 4.741], [7.564, 10.633, 4.627], [3.615, 8.523, 0.771], [3.878, 3.841, 3.449], [5.972, 2.59, 5.434], [9.23, 7.013, 3.929], [1.417, 2.501, 1.972], [3.785, 0.977, 1.461], [6.654, 3.484, 2.47], [3.309, 6.324, 4.196], [1.47, 0.593, 9.934], [0.613, 3.547, 10.05], [8.314, 3.989, 7.306], [1.01, 7.629, 2.708], [6.274, 8.172, 5.137], [0.384, 5.334, 7.203], [4.573, 10.836, 9.596], [5.228, 5.885, 1.401], [9.815, 5.964, 9.733], [7.353, 9.86, 7.865], [6.704, 8.738, 1.877], [2.311, 5.573, 1.175], [0.495, 2.287, 7.258], [9.153, 6.874, 1.253], [9.145, 6.858, 5.28], [9.07, 1.789, 3.465], [0.285, 10.842, 5.043], [4.273, 9.582, 3.522], [3.643, 2.216, 7.719], [6.161, 5.404, 5.281], [7.26, 6.731, 7.903], [6.631, 1.873, 8.595], [3.34, 9.325, 4.536], [0.547, 8.479, 0.119], [9.375, 9.654, 2.33], [1.218, 7.899, 6.017], [1.832, 5.512, 7.883], [5.501, 7.819, 9.759], [5.169, 10.764, 6.53], [10.593, 9.611, 8.144], [8.498, 9.102, 10.205], [7.723, 4.188, 10.555], [4.208, 7.452, 6.961], [9.261, 1.37, 9.068]], "Si": [[7.908, 9.98, 0.922], [10.731, 3.065, 3.062], [6.207, 9.313, 3.637], [3.451, 10.028, 1.876], [7.177, 8.351, 8.974], [2.969, 0.63, 8.65], [7.648, 2.027, 2.245], [8.247, 5.239, 8.767], [8.362, 7.943, 2.483], [3.099, 2.21, 2.943], [6.394, 4.522, 1.032], [9.247, 5.148, 0.497], [7.799, 2.096, 10.105], [6.401, 4.112, 6.614], [0.412, 5.071, 9.084], [10.65, 3.756, 6.465], [10.439, 6.391, 2.569], [10.714, 6.755, 6.276], [4.013, 9.019, 9.85], [9.021, 10.295, 8.746], [1.895, 10.704, 4.071], [9.764, 7.698, 10.611], [0.278, 9.206, 1.872], [0.735, 9.725, 6.638], [1.05, 1.762, 5.569], [5.375, 6.544, 8.274], [5.352, 7.64, 0.789], [2.682, 4.463, 4.85], [3.192, 4.123, 7.316], [5.06, 2.867, 8.87], [4.845, 6.782, 5.311], [5.058, 1.201, 0.096], [5.734, 3.878, 4.046], [0.254, 1.936, 9.125], [1.991, 7.452, 0.995], [0.945, 9.58, 9.534], [1.879, 0.982, 0.935], [8.251, 2.132, 7.57], [1.133, 4.042, 0.874], [9.382, 10.817, 3.881], [7.638, 1.568, 5.175], [4.39, 1.499, 5.989], [3.724, 5.453, 2.457], [3.923, 9.376, 6.426], [2.411, 7.3, 7.503], [2.056, 7.707, 4.298], [7.371, 6.792, 5.902], [6.73, 9.811, 6.087], [5.926, 0.152, 8.265]]}}, "run_times": ["melt and quenches on learned NEPs in LAMMPS, and an anneal on PET-MAD-S 1.6, 6 runs (100 atoms): 5,727 to 6,623 s each on 4 vCPUs (AMD EPYC).", "r²SCAN+rVV10 relaxation in VASP, 5 runs (100 atoms): 322 to 830 s each on 16 vCPUs (AMD EPYC, Intel Xeon).", "a step, with no result, 4 runs: 62 to 97 s each on 16 vCPUs (AMD EPYC).", "r²SCAN+rVV10 elastic constants in VASP, 5 runs (100 atoms): 620 to 1,004 s each on 16 vCPUs (AMD EPYC).", "HSE06 levels in VASP, 4 runs (100 atoms): 109 to 595 s each on 16 vCPUs (AMD EPYC, Intel Xeon).", "r²SCAN optical spectrum in VASP, 4 runs (100 atoms): 508 to 1,098 s each on 16 vCPUs (AMD EPYC)."]}